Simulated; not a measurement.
{"material": "amorphous B₆₁Si₃₉ oxide", "family": "silicate glasses and oxynitrides", "design": {"base": "Si", "second": "B", "second_percent": 61, "third": null, "third_percent": 0, "fourth": null, "fourth_percent": 0, "nitrogen": 0}, "nominal_atomic_percent": {"B": 22.63, "O": 62.89, "Si": 14.47}, "method": "The learned potential PET-MAD-S 1.6 cooled 6 melts of about 97 atoms (starting temperature 4100 to 4400 K) at 110 to 120 K/ps, with its pressure corrected to DFT's, to 45% of their starting temperature, and then to 300 K in a few ps. r²SCAN+rVV10 then relaxed each glass's atoms and volume at 0 K. Springs kept the hot anions from pairing. So fast a quench leaves more disorder than a real glass has, and the composition may really crystallise or unmix. VASP then calculated the cells in r²SCAN+rVV10 at one k-point, without spin. A cell counts as relaxed if no force is over 0.15 eV/Å. A learned potential proposes how the ions follow a strain or a field, and directions in which it slides are pinned. That can leave one cell's modulus a fifth too high. The moduli are Voigt's averages, an upper bound. Neighbours are counted within 1.32 times the cation's usual distance to its three nearest anions, and their means are over the cations. The mean bond length averages each kind of bond's median. The formation energy is from the elements' crystals and molecules, whose runs had their own cutoff and k-meshes, with no correction. The electrons' responses are plain r²SCAN's. The spectrum is of independent electrons on a finer mesh, with the empty bands raised by HSE06's shift. Tauc's line is fitted where α is 30,000 to 200,000 per cm, and no gap is given where it ends well below the cells' lowest transitions. The index is at 633 nm, from ε∞ in a finite field, with that spectrum's dispersion.", "check_against_measurements": {"summary": "Against measurements on dense films and bulk glasses of oxides and oxynitrides, this method's mean error, and its root-mean-square error in a change, were: density 1% low and 5% (45 cases); Young's modulus 18% low and 21% (29 cases); index 1% high and 3% (34 cases); dielectric constant κ 3% low and 37% (76 cases); Tauc gap 13% low and 23% (31 cases, and 1 with no value). Over amorphous materials of all sorts, they were 1% high and 2% for 50 bond lengths, and 1% high and 13% for 53 coordination numbers. No formation energy or thermal conductivity was compared.", "properties": {"density": {"bar": "met", "least_change_taken_as_resolved": "12%"}, "Young's modulus": {"bar": "missed, with an error in a change of 21% (23% among films), against a bar of 11% and 64% for predicting no change", "least_change_taken_as_resolved": "26%"}, "refractive index": {"bar": "missed, with an error in a change of 4.1% among films, against a bar of 3.5% and 19% for predicting no change", "least_change_taken_as_resolved": "7%"}, "dielectric constant κ": {"bar": "missed, with an error in a change of 37% (45% among films), against a bar of 15% and 90% for predicting no change", "least_change_taken_as_resolved": "57%"}, "Tauc gap": {"bar": "missed, with an error in a change of 23%, against a bar of 9% and 39% for predicting no change", "least_change_taken_as_resolved": "26%"}, "mean bond length": {"bar": "missed, with an error in a change of 2.7% among films, against a bar of 2% and 22% for predicting no change", "least_change_taken_as_resolved": "4%"}, "mean coordination number": {"bar": "missed, with an error in a change of 13% (15% among films), against a bar of 10% and 69% for predicting no change", "least_change_taken_as_resolved": "17%"}}}, "density_g_per_cm3": {"mean": 1.972, "standard_error": 0.034, "cells": 6}, "youngs_modulus_gpa": {"mean": 36.664, "standard_error": 2.663, "cells": 5}, "refractive_index": {"mean": 1.454, "standard_error": 0.012, "cells": 4}, "static_dielectric_constant": {"mean": 3.493, "standard_error": 0.111, "cells": 4}, "tauc_gap_ev": {"mean": 8.096, "standard_error": 0.06, "cells": 4}, "mean_coordination": {"mean": 3.389, "standard_error": 0.007, "cells": 6}, "mean_bond_length_angstrom": {"mean": 1.483, "standard_error": 0.0, "cells": 6}, "formation_energy_ev_per_atom": {"mean": -2.712, "standard_error": 0.005, "cells": 6}, "reuss_lower_bound_on_youngs_modulus_gpa": 27.229, "neighbours": {"B": {"O": {"number": 2.992, "median_distance_angstrom": 1.366}}, "O": {"B": {"number": 1.079, "median_distance_angstrom": 1.366}, "Si": {"number": 0.921, "median_distance_angstrom": 1.619}}, "Si": {"O": {"number": 4.012, "median_distance_angstrom": 1.619}}}, "spectrum": {"note": "Near and below the gap it includes the defect states that so fast a quench leaves.", "photon_energy_ev": [7.1, 7.6, 8.1, 8.6, 9.1, 9.6, 10.1, 10.6, 11.1], "epsilon_2": [0.002, 0.006, 0.03, 0.155, 0.57, 1.07, 1.501, 1.687, 1.671]}, "notes_on_the_results": {"remarks": ["Cell 3 gave no elastic constants. They came out unstable, which this method's noise can cause.", "HSE06's highest filled and lowest empty levels at Γ, which may be a defect's, lie 6.47, 7.51, 7.47, 7.51 eV apart in the cells. It puts the six levels on each side of the gap 1.14 eV further apart, on average, than r²SCAN does.", "Tauc's line is fitted to the cells' mean r²SCAN spectrum of independent electrons, raised by that much, where α is 30,000 to 200,000 cm⁻¹. α first reaches 10,000 cm⁻¹ at 8.25 eV and 100,000 cm⁻¹ at 8.95 eV.", "The cells' own indices are 1.480, 1.444, 1.466, 1.423, and those cells' mean density is 1.968 g/cm³."]}, "run_times": ["melt and quench on the learned potential PET-MAD-S 1.6 (with VASP's single points, to correct its pressure), 6 runs (97 atoms): 5,304 to 7,384 s each on 4 vCPUs (AMD EPYC, Intel Xeon).", "r²SCAN+rVV10 relaxation in VASP, 6 runs (97 atoms): 301 to 951 s each on 16 vCPUs (AMD EPYC, Intel Xeon).", "r²SCAN response to a field in VASP, 4 runs (97 atoms): 730 to 1,485 s each on 16 vCPUs (AMD EPYC, Intel Xeon).", "r²SCAN+rVV10 force constants in VASP, 4 runs (97 atoms): 496 to 695 s each on 16 vCPUs (AMD EPYC).", "r²SCAN+rVV10 elastic constants in VASP, 5 runs (97 atoms): 754 to 1,150 s each on 16 vCPUs (AMD EPYC, Intel Xeon).", "HSE06 levels in VASP, 4 runs (97 atoms): 75 to 138 s each on 16 vCPUs (AMD EPYC, Intel Xeon).", "r²SCAN optical spectrum in VASP, 4 runs (97 atoms): 345 to 679 s each on 16 vCPUs (AMD EPYC, Intel Xeon).", "r²SCAN response to a field in VASP (again, by damped steps, as the Born charges had missed their sum rule), 3 runs (97 atoms): 913 to 1,903 s each on 16 vCPUs (AMD EPYC, Intel Xeon).", "r²SCAN+rVV10 elastic constants in VASP, with no result: 656 s on 16 vCPUs (AMD EPYC)."]}